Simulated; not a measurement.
{"formula": "SrTeO4", "space_group": "Pbcn", "property": "lattice thermal conductivity", "of": {"temperature_K": 300}, "method": {"name": "the phonons' Boltzmann equation with three-phonon, four-phonon and isotope scattering, and wave-like tunnelling between branches, on forces from r²SCAN", "program": "The DFT code, phono3py 4.13 and FourPhonon 1.3, with our own scripts for the force constants", "known_error": "In our test of r²SCAN near 300 K on 44 crystals that are bonded in three dimensions, it lay typically 13% above single crystals' measured values and 50% above polycrystals', and one in ten was off by a factor of 2."}, "notes": ["The conductivity is a mean over directions, for the perfect lattice as it is at 0 K, whether or not that survives to this temperature.", "The force constants were fitted to the forces in 58 randomly displaced supercells, with Born charges found by perturbation theory with r²SCAN.", "The strongest bonds set the cubic forces' share, which says little of a loosely held atom.", "The carriers' medians are weighted by the heat that each mode carries, and that of the free path needn't be the product of the other two. These medians follow whichever modes still carry the heat, so more scattering can raise them.", "The carriers' speed along a direction is only its part that way, and the figures that name no direction are of the mean.", "Branches are counted from the lowest at each wavevector.", "The phonons' mesh has 243 wavevectors, and a listed mode's share of the heat is that of all its equivalent wavevectors together. The modes nearest Γ also stand for the longer waves that the mesh misses, so their shares, and those of the lowest frequencies, depend on the mesh.", "Tunnelling between branches is in the conductivity, and is left out of the shares of the heat and of the medians.", "The grains' walls are taken to scatter every phonon. The values by axis within one grain have the bulk crystal's tunnelling.", "An element's sites are numbered in the order in which the structure lists them.", "Wavevectors q are in the reciprocal axes of the conventional cell.", "The values leave out spin–orbit coupling.", "The remaining notes are on the crystal's structure and ground state.", "The gap in r²SCAN is typically 20 to 30% too narrow, by our tests."], "structure": {"cell": {"a": 5.6, "b": 13.15, "c": 5.03}, "sites": [["Sr", "4c", 0, 0.1664, 0.25], ["Te", "4c", 0, 0.4302, 0.25], ["O", "8d", 0.1874, 0.4577, 0.5724], ["O", "8d", 0.2143, 0.3333, 0.1314]], "relaxed_in": "r²SCAN", "starting_structure": "a measured one from the Crystallography Open Database"}, "values": {"conductivity_W_per_m_K": 3.0, "conductivity_by_axis_W_per_m_K": {"a": 3.2, "b": 1.8, "c": 3.9}, "isotopically_pure_conductivity_W_per_m_K": 3.0, "conductivity_in_100_nm_grains_W_per_m_K": 2.2, "conductivity_by_axis_within_one_100_nm_grain_W_per_m_K": {"a": 2.3, "b": 1.3, "c": 2.9}, "frequency_below_which_heat_is_carried_in_100_nm_grains_cm-1": {"50%": 62, "90%": 273}, "percent_of_heat_by_the_lowest_three_branches_in_100_nm_grains": 45, "lattice_thermal_diffusivity_mm2_per_s": 1.5, "isochoric_heat_capacity_MJ_per_m3_K": 2.03, "heat_carriers": {"median_free_path_nm": 20, "median_speed_km_per_s": 2.1, "median_lifetime_ps": 9.9, "percent_of_heat_capacity_that_carries_half_the_heat": 1.1}, "heat_carriers_along_the_best_direction": {"median_speed_km_per_s": 1.9, "median_lifetime_ps": 7.2, "percent_of_heat_capacity_that_carries_half_the_heat": 0.75}, "heat_carriers_along_the_worst_direction": {"median_speed_km_per_s": 1.4, "median_lifetime_ps": 14, "percent_of_heat_capacity_that_carries_half_the_heat": 0.29}, "frequency_below_which_heat_is_carried_cm-1": {"50%": 48, "90%": 191}, "percent_of_heat_by_frequency_cm-1": {"0 to 50": 51, "50 to 100": 30, "100 to 150": 6, "150 to 200": 3, "200 to 250": 2, "250 to 300": 2, "300 to 350": 1, "350 to 400": 1, "over 400": 4}, "percent_of_heat_by_branch": {"1": 21, "2": 21, "3": 15, "4": 5, "5": 9, "6": 5, "7 to 72": 25}, "modes_that_carry_the_most_heat": [{"branch": 3, "at": "q = (1/9, 0, 0)", "equivalent_wavevectors": 2, "frequency_cm-1": 30, "speed_km_per_s": 4.3, "lifetime_ps": 50, "percent_of_heat": 4.7}, {"branch": 1, "at": "q = (0, 0, 1/9)", "equivalent_wavevectors": 2, "frequency_cm-1": 22, "speed_km_per_s": 3.0, "lifetime_ps": 88, "percent_of_heat": 4.6}, {"branch": 2, "at": "q = (1/9, 0, 1/9)", "equivalent_wavevectors": 4, "frequency_cm-1": 25, "speed_km_per_s": 2.4, "lifetime_ps": 66, "percent_of_heat": 3.7}, {"branch": 5, "at": "q = (0, 1/3, 0)", "equivalent_wavevectors": 2, "frequency_cm-1": 46, "speed_km_per_s": 5.2, "lifetime_ps": 15, "percent_of_heat": 3.0}, {"branch": 1, "at": "q = (1/9, 1/3, 0)", "equivalent_wavevectors": 4, "frequency_cm-1": 26, "speed_km_per_s": 2.6, "lifetime_ps": 37, "percent_of_heat": 2.9}, {"branch": 3, "at": "q = (0, 0, 1/9)", "equivalent_wavevectors": 2, "frequency_cm-1": 38, "speed_km_per_s": 4.0, "lifetime_ps": 24, "percent_of_heat": 2.4}, {"branch": 1, "at": "q = (1/9, 1/3, 1/9)", "equivalent_wavevectors": 8, "frequency_cm-1": 30, "speed_km_per_s": 2.2, "lifetime_ps": 20, "percent_of_heat": 1.9}, {"branch": 1, "at": "q = (1/9, 0, 1/9)", "equivalent_wavevectors": 4, "frequency_cm-1": 22, "speed_km_per_s": 2.6, "lifetime_ps": 28, "percent_of_heat": 1.9}], "heat_capacity_weighted_anharmonic_linewidth_percent_of_frequency": 1.8, "cubic_forces_at_classical_thermal_displacements_percent_of_harmonic": 13, "four_phonon_percent_of_heat_carrying_phonons_scattering": 7, "tunnelling_percent_of_conductivity": 7}, "ground_state": {"method": "r²SCAN", "program": "dft", "energy_above_hull_meV_per_atom": 0, "magnetic_order": "none"}, "notes_on_the_results": {"notes": ["The conductivity would be 7% higher without four-phonon scattering, and unchanged in the relaxation-time approximation.", "Our own correction for the longest sound waves, which phono3py's mesh samples poorly, gives 14% of the conductivity.", "Tunnelling isn't calculated again for the mean values without four-phonon scattering, with one isotope of each element and in grains, but is held at 0.21 W/(m K).", "By the fitted force constants, the lowest optical mode at Γ is 45 cm⁻¹, with 62% of its kinetic energy on Sr, 25% on O (19% on O2) and 13% on Te; and the lowest mode of the waves that double the cell, at q = (0, 1/2, 0), is 23 cm⁻¹, with 38% of its kinetic energy on Sr, 38% on Te and 24% on O (13% on O2 and 11% on O1). Under 40 cm⁻¹ the fit can be off by tens of cm⁻¹, and can hide a weak instability.", "A separate calculation of its harmonic spectrum, by frozen waves, found no imaginary mode at its own wavevectors."]}, "run_times": {"this_property": ["Drawing of randomly displaced supercells: 2 s on 4 vCPUs (AMD EPYC).", "r²SCAN single point, 58 runs: from 8 s (72 atoms, 4 k-points) to 43 s (120 atoms, 2×2×2 k-mesh) on 16 vCPUs, summing to 15 min.", "r²SCAN single point, 4 runs (72 atoms, 3 k-points): 24 to 26 s each on 4 vCPUs (AMD EPYC), summing to 1.7 min.", "r²SCAN DFPT permittivity and Born charges with their ground state (24 atoms, 24 k-points, further k-points of its own for the field's response): 30 s on 16 vCPUs (AMD EPYC).", "phono3py and FourPhonon, phonon Boltzmann transport with three-phonon scattering and randomly sampled four-phonon processes, after a fit of force constants to given forces (24 atoms, 243 three-phonon q-points): 4.8 min on 16 vCPUs (Intel Xeon).", "Together these used 5.7 vCPU-hours."]}}